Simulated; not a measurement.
{"formula": "C42H30N2O2", "space_group": "P-1", "property": "spin–orbit splittings at the band edges", "method": {"name": "r²SCAN with spin–orbit coupling", "program": "dft", "known_error": "In our tests on 11 semiconductors with no atom heavier than tellurium, r²SCAN's split-off energies were typically 5% under the measured ones (in Carrier and Wei, arXiv:cond-mat/0403409), while its gaps are usually too narrow, and its spin splittings have had only one test against measurement (Sakano et al., arXiv:1205.3005)."}, "notes": ["The bands, and so the gap, were made self-consistent with spin–orbit coupling, with no atom moved.", "The crystal has an inversion, which with time reversal keeps every level twofold, so no band's spins are split.", "Coordinates of k are in the reciprocal axes of the conventional cell."], "caution": "The crystal's structure or ground state is in some doubt; see the notes after the results.", "values": {"r²SCAN_gap_without_the_coupling_eV": 1.97, "r²SCAN_gap_with_the_coupling_eV": 1.97, "valence_top_at": "zone-boundary point k = (0, 0.5, 0)", "conduction_bottom_at": "zone-boundary point k = (0.5, 0.5, 0.5)", "valence_spin_splitting_meV": 0, "valence_spin_splitting_coefficient_α_eV_Å": 0, "conduction_spin_splitting_meV": 0, "conduction_spin_splitting_coefficient_α_eV_Å": 0}, "structure": {"cell": {"a": 5.758, "b": 9.178, "c": 14.482, "alpha": 71.84, "beta": 88.55, "gamma": 77.9}, "sites": [["C", "2i", 0.017, 0.2813, 0.0332], ["C", "2i", 0.052, 0.6158, 0.6403], ["C", "2i", 0.0606, 0.2997, 0.7601], ["C", "2i", 0.0794, 0.1405, 0.8081], ["C", "2i", 0.0898, 0.3285, 0.4283], ["C", "2i", 0.1085, 0.3224, 0.184], ["C", "2i", 0.1312, 0.6198, 0.8067], ["C", "2i", 0.181, 0.2719, 0.1046], ["C", "2i", 0.2188, 0.5505, 0.7252], ["C", "2i", 0.2225, 0.6607, 0.9572], ["C", "2i", 0.2443, 0.3722, 0.7691], ["C", "2i", 0.2489, 0.0894, 0.5592], ["C", "2i", 0.2578, 0.2449, 0.5066], ["C", "2i", 0.2808, 0.0535, 0.866], ["C", "2i", 0.2965, 0.6127, 0.8774], ["C", "2i", 0.3875, 0.7841, 0.3953], ["C", "2i", 0.3952, 0.9388, 0.3476], ["C", "2i", 0.4199, -0.0017, 0.6311], ["C", "2i", 0.4482, 0.2838, 0.8257], ["C", "2i", 0.4389, 0.3098, 0.5328], ["C", "2i", 0.4659, 0.1253, 0.8743], ["H", "2i", 0.0639, 0.9158, 0.199], ["H", "2i", 0.0749, 0.244, 0.9708], ["H", "2i", 0.0975, 0.6309, 0.2841], ["H", "2i", 0.1073, 0.0404, 0.5413], ["H", "2i", 0.2387, 0.3179, 0.2383], ["H", "2i", 0.2429, 0.7343, 0.381], ["H", "2i", 0.2919, 0.9302, 0.9039], ["H", "2i", 0.2564, 1.0123, 0.294], ["H", "2i", 0.3538, 0.6537, 0.0117], ["H", "2i", 0.3678, 0.2258, 0.0985], ["H", "2i", 0.4127, 0.8769, 0.6683], ["H", "2i", 0.3753, 0.9426, 0.0814], ["H", "2i", 0.407, 0.6603, 0.1688], ["H", "2i", 0.4832, 0.5695, 0.8698], ["H", "2i", 0.5041, 0.5462, 0.6479], ["O", "2i", 0.4446, 0.5886, 0.7004], ["N", "2i", 0.4462, 0.4648, 0.4792]], "relaxed_in": "r²SCAN+rVV10", "starting_structure": "a measured one from the Crystallography Open Database"}, "ground_state": {"method": "r²SCAN+rVV10", "program": "dft", "energy_above_hull_meV_per_atom": 259, "magnetic_order": "none"}, "notes_on_the_results": {"notes": ["Without the coupling, neither edge is a threefold level that lies clear of the other bands, so no split-off energy is given.", "The remaining notes are on the crystal's structure and ground state.", "In our tests on crystals of molecules, so narrow a gap in r²SCAN+rVV10 was typically 25 to 40% narrower than HSE06's, which may itself be too narrow."]}, "run_times": {"this_property": ["r²SCAN single point, 2 runs (76 atoms): 13 s (18 k-points) and 49 s (64 k-points) on 16 vCPUs (Intel Xeon).", "r²SCAN single point with band energies, 3 runs (76 atoms, 18 k-points): from 32 s (bands at 15 k-points) to 46 s (bands at 87 k-points) on 16 vCPUs (Intel Xeon), summing to 2.0 min.", "r²SCAN+SOC single point with band energies (76 atoms, 18 k-points, with a search for the band edges over many further k-points): 50 s on 16 vCPUs (Intel Xeon).", "Together these used 62 vCPU-minutes."]}}